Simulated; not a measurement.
{"formula": "SrCaRhGa", "space_group": "R3m", "property": "one free layer's structure and bands, and the energy to peel it off the crystal", "method": {"name": "r²SCAN+rVV10", "program": "dft", "known_error": "In our tests its exfoliation energies lay within the wide scatter of measurements for three crystals and 35% under the one measurement for a fourth, and of gapless layers only graphene has been compared, whose work function it put 0.3 eV too low."}, "notes": ["The layer is polar, so its work functions are for its lower face and then its upper one, by the heights in its structure.", "The layer's values leave out spin–orbit coupling.", "The layer was relaxed with about 14 Å of vacuum between its images, keeping its symmetry, and wasn't tested for distortions or unstable vibrations. Its cell is converged to about 0.3% by its stress, with any steps made between relaxations in fixed cells.", "The space group and the ground state are the bulk crystal's, as are the sizes of the errors in the later notes, though their warnings about the method hold for the layer too."], "caution": "Some of these results are doubtful; see the notes after them.", "values": {"exfoliation_energy_meV_per_Å2": 44.6, "exfoliation_energy_meV_per_atom": 174, "layer_band_gap_eV": 0.0, "layer_states_at_fermi_level_per_eV_per_atom": 0.6, "layer_work_function_eV": [3.05, 2.74], "layer_step_in_vacuum_level_eV": 0.31, "layer_magnetic_order": "none", "layer_thickness_between_outermost_nuclei_Å": 3.8, "layer_strain_when_freed_percent": 1.4, "layer_spacing_in_the_crystal_Å": 7.71, "shortest_contact_between_layers_Å": 4.43}, "structure": {"free_layer": {"layer_group_in_its_standard_setting": "p3m1", "cell": {"a": 4.308, "b": 4.308, "gamma": 120.0}, "columns": ["element", "x", "y", "height_Å"], "atoms": [["Sr", 0.0, 0.0, -1.901], ["Ca", 0.0, 0.0, 1.901], ["Rh", 0.3333, 0.6667, 0.14], ["Ga", 0.6667, 0.3333, 0.139]], "relaxed_in": "r²SCAN+rVV10"}, "bulk_crystal": {"cell": {"a": 4.249, "c": 23.137}, "sites": [["Sr", "3a", 0, 0, 0], ["Ca", "3a", 0, 0, 0.1739], ["Rh", "3a", 0, 0, 0.4252], ["Ga", "3a", 0, 0, 0.7594]], "relaxed_in": "r²SCAN+rVV10", "starting_structure": "a calculated one from the Alexandria database"}}, "ground_state": {"method": "r²SCAN+rVV10", "program": "dft", "energy_above_hull_meV_per_atom": 60, "magnetic_order": "none"}, "notes_on_the_results": {"notes": ["Those differ slightly, which adds to the error of any difference between the runs, and can by itself fail a check.", "The shortest contact between the crystal's layers is Sr–Ca, which may be partly a chemical bond, unlike those in the van der Waals crystals of our tests."]}, "run_times": {"this_property": ["r²SCAN+rVV10 single point, 3 runs (4 atoms, 1,521 k-points): 47 to 54 s each on 4 vCPUs (AMD EPYC), summing to 2.5 min.", "r²SCAN+rVV10 single point (4 atoms, 1,521 k-points): 32 s on 16 vCPUs (AMD EPYC).", "r²SCAN+rVV10 single point, 4 runs (4 atoms, 169 k-points, cell with vacuum): from 20 s to 88 s (spin-polarised) on 4 vCPUs (AMD EPYC), summing to 3.5 min.", "r²SCAN+rVV10 relaxation in a fixed cell, 3 runs (4 atoms, 169 k-points, cell with vacuum): from 48 s (4 steps) to 76 s (5 steps) on 4 vCPUs (AMD EPYC), summing to 2.9 min.", "r²SCAN+rVV10 single point with band energies (4 atoms, 169 k-points, bands at 111 k-points, cell with vacuum): 40 s on 4 vCPUs (AMD EPYC).", "Together these used 47 vCPU-minutes."]}}